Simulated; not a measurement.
{"formula": "Y3CuSiS7", "space_group": "P6_3", "property": "second-order optical susceptibility", "method": {"name": "r²SCAN perturbation theory to third order, for the electrons at low frequency with the ions held", "program": "The DFT code, with our own scripts for the figures over directions", "known_error": "In our tests on 17 crystals with gaps over 1.5 eV in r²SCAN, a main entry was typically 15% from the one measured with infrared light and at worst 3 times it, in NaNO₂, and small entries were far rougher."}, "notes": ["The response has local fields but no excitons, and keeps r²SCAN's own gap, which is about 2.1 eV on its k-mesh, though a mesh can miss the band edges.", "d is half of χ⁽²⁾, in Voigt's notation with x along a and z along c. Symmetry, and Kleinman's at low frequency, gives the entries that aren't listed, and all change sign in the inverted crystal.", "A powder's d is Kurtz and Perry's root mean square over orientations, which ignores phase matching. The largest d is a size, without its sign.", "Miller's ratio is the powder's d over the cube of the mean linear susceptibility.", "Copper's filled 3d levels lie too high in r²SCAN, which often makes the gap far too narrow, so the electrons' response may be several times too large.", "The remaining notes are on the crystal's structure and ground state.", "r²SCAN puts Cu's and Ag's filled d levels too high, so such a compound's gap is typically 0.6 to 1.1 eV too narrow, and can close."], "values": {"powder_d_pm_per_V": 2.67, "largest_d_with_pump_and_harmonic_polarised_alike_pm_per_V": 6.1, "light_polarised_for_that_d": "along c", "d_pm_per_V": {"d33": 6.1, "d31": 0.22}, "refractive_indices_for_light_polarised": {"across c": 2.635, "along c": 2.575}, "miller_ratio_pm_per_V": 0.013}, "structure": {"cell": {"a": 9.887, "c": 5.704}, "sites": [["Y", "6c", 0.1291, 0.3574, 0], ["Cu", "2a", 0, 0, 0.4558], ["Si", "2b", "1/3", "2/3", 0.5892], ["S", "2b", "1/3", "2/3", 0.2209], ["S", "6c", 0.0941, 0.2565, 0.4713], ["S", "6c", 0.1072, 0.5835, 0.7375]], "relaxed_in": "r²SCAN", "starting_structure": "a calculated one from the Materials Project"}, "ground_state": {"method": "r²SCAN", "program": "dft", "energy_above_hull_meV_per_atom": 0, "magnetic_order": "none"}, "run_times": {"this_property": ["r²SCAN DFPT Raman tensors and χ⁽²⁾ with their ground state (24 atoms, 36 k-points, further k-points of its own for the field's response): 4.0 min on 16 vCPUs (AMD EPYC)."]}}